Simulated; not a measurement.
{"formula": "LiPdRhF6", "space_group": "P-31c", "property": "refractive index and optical absorption", "method": {"name": "r²SCAN by independent particles, moved to HSE06's gap, without excitons, local fields, phonons or spin–orbit coupling", "program": "dft", "known_error": "We have no test on magnets, and in our tests on 54 other crystals with direct gaps over 1.2 eV, it missed the refractive index measured below the gap by 3% on average."}, "notes": ["The onsets share the error of HSE06's gap. In our one test on a magnet of a 4d or 5d metal HSE06's gap was about 2 eV wider than the measured one, and in 44 magnetic insulators of 3d metals it missed by 0.7 eV on average.", "The remaining notes are on the crystal's structure and ground state.", "r²SCAN can choose the wrong magnetic order, or give one to a crystal that really has none."], "caution": "Some of these results are doubtful; see the notes after them.", "structure": {"cell": {"a": 5.126, "c": 9.314}, "sites": [["Li", "2c", "1/3", "2/3", 0.25], ["Pd", "2b", 0, 0, 0], ["Rh", "2d", "2/3", "1/3", 0.25], ["F", "12i", 0.0025, 0.3509, 0.6339]], "relaxed_in": "r²SCAN", "starting_structure": "a calculated one from the Alexandria database"}, "values": {"refractive_index_at_long_wavelengths": 1.84, "electronic_permittivity": 3.39, "refractive_index_at_589_nm": 1.93, "refractive_index_at_589_nm_by_polarisation": {"across c": 1.92, "along c": 1.95}, "birefringence_at_long_wavelengths": 0.015, "birefringence_at_589_nm": 0.033, "abbe_number": 10, "onset_of_direct_absorption_at_1_per_μm_eV": 3.4, "onset_above_band_gap_eV": 0.01, "onset_of_direct_absorption_at_10_per_μm_eV": 3.41, "direct_absorption_at_589_nm_per_μm": 0, "efficiency_of_an_ideal_solar_cell_0.5_μm_thick_by_direct_absorption_percent": 1.7}, "ground_state": {"method": "r²SCAN", "program": "dft", "energy_above_hull_meV_per_atom": 0, "magnetic_order": "antiferromagnetic"}, "notes_on_the_results": {"notes": ["Every transition is moved up by 1.77 eV, which makes the least direct gap 3.40 eV, as in HSE06. That is also its band gap, to within 0.02 eV.", "The transition across r²SCAN's least direct gap, at L, is weak: its Kane energy 2|p|²/m is 0.09 eV, as a mean over polarisations. No transition at that point up to 3.0 eV higher has a mean Kane energy of 1 eV. But absorption is strong just above that gap, so the transition across the least direct gap doesn't describe the edge.", "Up to 10 eV, the mean ε₂, smoothed by 0.1 eV, has peaks of 5.9 at 3.6 eV, 1.3 at 4.6 eV, 2.8 at 5.7 eV and 3.4 at 9.1 eV.", "The shift exceeds the gap that it corrects, so the strength of the absorption near the edge is uncertain. Where that absorption is strong, the index is uncertain too, even at long wavelengths. In a magnet one shift for all transitions is crude, and those within an ion's own shell, which colour many such crystals, are missing.", "The remaining notes are on the crystal's structure and ground state.", "Without a U, the gap in r²SCAN of a compound with moments on an open d shell can be several times too narrow."]}, "run_times": {"this_property": ["HSE06 single point with band energies (18 atoms, 48 k-points, bands at 4 k-points, spin-polarised): 50 s on 16 vCPUs (AMD EPYC).", "r²SCAN single point with independent-particle optics (18 atoms, 256 k-points, 149 bands, k·p interpolation between the k-points, spin-polarised): 72 s on 16 vCPUs (Intel Xeon).", "r²SCAN single point with independent-particle optics (18 atoms, 256 k-points, 1 k-point for the optics, 45 empty bands, spin-polarised): 26 s on 16 vCPUs (AMD EPYC).", "Together these used 39 vCPU-minutes."]}}